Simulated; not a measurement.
{"formula": "La2AgSi", "space_group": "Amm2", "property": "optical response and colour of a metal", "method": {"name": "r²SCAN", "program": "dft", "known_error": "In our tests on 21 metals, its reflectance near 633 nm missed the measured one by 4 percentage points in the median, but by 19 to 28 in copper, TiN and AuAl₂, and in an earlier test by 38 in VN."}, "notes": ["The spectrum is that of independent particles, without local fields or spin–orbit coupling. The free electrons' damping isn't calculated, but taken as 0.1 eV. The transitions between bands are smeared by 0.1 eV, and their lifetimes, which would smooth peaks and dips, are left out.", "A reflectance is a flat surface's at normal incidence, and the colour is that of its mirror reflection in daylight. They and ε are means over polarisations. The film is free-standing and has that mean ε, and the sunlight is AM1.5G. The sphere is far smaller than the wavelength, and a value for a range is a mean over photon energy.", "r²SCAN puts the filled d bands of Ag too high, so any transitions from them begin too low, in a true metal by some tenths of an eV. These are the figures of the magnetic order that is given, and can change much with that order. The plasma energy and colour can be far off if the moments are false. r²SCAN misplaces the f levels of La, so the transitions from or to them are unreliable.", "The lowest plasmon is taken as the first energy at which ε₁ rises through zero with an ε₂ under 2, or under 5 if that zero is sharp. The strongest peak of energy loss can lie far higher. Over 8 eV ε₁ often grazes zero, so the plasmon can be many eV wide, and another zero could have counted. Its energy hasn't been tested against measurement."], "caution": "The crystal's structure or ground state is in some doubt; see the notes after the results.", "values": {"unscreened_plasma_energy_of_free_electrons_eV": 2.23, "least_unscreened_plasma_energy_over_polarisations_eV": 1.87, "polarisation_of_plasmon_and_onset": "along a", "lowest_plasmon_eV": 12.03, "interband_onset_eV": null, "reflectance_percent": {"450 nm": 49, "550 nm": 51, "633 nm": 52, "650 nm": 52}, "permittivity_at_633_nm": {"ε1": -0.25, "ε2": 18}, "interband_ε2": {"0.5 eV": 30, "0.75 eV": 39, "1 eV": 30, "1.25 eV": 24, "1.5 eV": 22, "2 eV": 18, "3 eV": 8.8, "5 eV": 8.2}, "plasmonic_quality_−ε1/ε2_at_633_nm": 0.01, "colour_CIELAB": {"L*": 76, "a*": 1, "b*": 3, "C*": 3}, "sunlight_absorbed_by_an_opaque_piece_percent": 48, "daylight_through_a_10_nm_film_percent": 29, "width_of_hyperbolic_range_eV": 0.0, "absorption_of_a_small_sphere_in_water_um2_per_um3": {"400 to 700 nm": 20, "700 to 1350 nm": 5.6}, "mean_interband_ε2_from_800_to_2500_nm": 30}, "structure": {"cell": {"a": 4.442, "b": 4.34, "c": 11.519}, "sites": [["La", "2a", 0, 0, 0], ["La", "2b", 0.5, 0, 0.2819], ["Ag", "2a", 0, 0, 0.706], ["Si", "2b", 0.5, 0, 0.5657]], "relaxed_in": "r²SCAN", "starting_structure": "a guess, made by putting other elements into a known structure and scaling its cell"}, "ground_state": {"method": "r²SCAN", "program": "dft", "energy_above_hull_meV_per_atom": 50, "magnetic_order": "ferromagnetic"}, "notes_on_the_results": {"notes": ["The free electrons' plasma energy is 2.23 eV (2.4 along a, 2.3 along b and 1.9 along c). The plasmon is given for light polarised along a, where the crystal conducts best. That polarisation's ε₁ first rises through zero at 0.42 eV, but with an ε₂ of 46 that is too damped to count as a plasmon. The lowest zero that is sharp, or has little loss, is the plasmon at 12.03 eV.", "Up to 8 eV, the mean ε₂ of the transitions between bands has local peaks of 40 at 0.8 eV and 8.6 at 5.6 eV. For light polarised along a, the ε₂ of the transitions between bands is already over 1 at 0.3 eV, the lowest energy that is looked at, so no onset is given. A clear window, in which it stays under 1 just above the plasmon, is looked for only where the plasmon lies under 5 eV.", "At 633 nm, by axis, ε is 0.37 + 15i along a, −0.35 + 19i along b and −0.77 + 20i along c. Depending on the polarisation, it reflects 48% along a, 54% along b and 55% along c, a contrast of 7 points.", "Between 0.5 and 5 eV, a small sphere of it in water absorbs with its most prominent peak at 4.40 eV, where its cross-section for each volume is 58 μm² per μm³ and ε is −1.3 + 5.7i for the polarisation that absorbs most. The sphere's plasmon needs ε₁ near −3.5 and a small ε₂.", "From 3.83 eV to 4.55 eV, ε₁ is negative for one polarisation and positive for another, and that is the widest of several such stretches. But to count as hyperbolic it has to be larger in size than ε₂ in both, and no such range is 0.05 eV wide. Within that stretch it comes nearest at 4.08 eV, where ε is 1.0 + 7.1i along a, −0.31 + 9.3i along b and −1.2 + 7.9i along c.", "The remaining notes are on the crystal's structure and ground state.", "DFT often gives a metal weak moments that the real one lacks, so this one's may not be real."]}, "run_times": {"this_property": ["r²SCAN single point with independent-particle optics (4 atoms, 1,944 k-points, 79 bands, k·p interpolation between the k-points, spin-polarised): 59 s on 16 vCPUs (AMD EPYC)."]}}